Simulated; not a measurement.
{"formula": "Nb2Zn", "space_group": "P4_2/mnm", "property": "optical response and colour of a metal", "method": {"name": "r²SCAN", "program": "dft", "known_error": "In our tests on 21 metals, its reflectance near 633 nm missed the measured one by 4 percentage points in the median, but by 19 to 28 in copper, TiN and AuAl₂, and in an earlier test by 38 in VN."}, "notes": ["The spectrum is that of independent particles, without local fields or spin–orbit coupling. The free electrons' damping isn't calculated, but taken as 0.1 eV. The transitions between bands are smeared by 0.1 eV, and their lifetimes, which would smooth peaks and dips, are left out.", "A reflectance is a flat surface's at normal incidence, and the colour is that of its mirror reflection in daylight. They and ε are means over polarisations. The film is free-standing and has that mean ε, and the sunlight is AM1.5G. The sphere is far smaller than the wavelength, and a value for a range is a mean over photon energy.", "The lowest plasmon is taken as the first energy at which ε₁ rises through zero with an ε₂ under 2, or under 5 if that zero is sharp. The strongest peak of energy loss can lie far higher. Over 8 eV ε₁ often grazes zero, so the plasmon can be many eV wide, and another zero could have counted. Its energy hasn't been tested against measurement."], "values": {"unscreened_plasma_energy_of_free_electrons_eV": 2.54, "least_unscreened_plasma_energy_over_polarisations_eV": 2.31, "polarisation_of_plasmon_and_onset": "along c", "lowest_plasmon_eV": 18.3, "interband_onset_eV": null, "reflectance_percent": {"450 nm": 56, "550 nm": 63, "633 nm": 66, "650 nm": 67}, "permittivity_at_633_nm": {"ε1": -10, "ε2": 27}, "interband_ε2": {"0.5 eV": 139, "0.75 eV": 78, "1 eV": 57, "1.25 eV": 46, "1.5 eV": 39, "2 eV": 26, "3 eV": 16, "5 eV": 11}, "plasmonic_quality_−ε1/ε2_at_633_nm": 0.38, "colour_CIELAB": {"L*": 83, "a*": 1, "b*": 6, "C*": 6}, "sunlight_absorbed_by_an_opaque_piece_percent": 34, "daylight_through_a_10_nm_film_percent": 19, "width_of_hyperbolic_range_eV": 0.0, "absorption_of_a_small_sphere_in_water_um2_per_um3": {"400 to 700 nm": 13, "700 to 1350 nm": 3.3}, "mean_interband_ε2_from_800_to_2500_nm": 65}, "structure": {"cell": {"a": 9.796, "c": 5.163}, "sites": [["Nb", "4f", 0.3979, 0.3979, 0], ["Nb", "8i", 0.1299, 0.4633, 0], ["Nb", "8j", 0.183, 0.183, 0.2504], ["Zn", "2a", 0, 0, 0], ["Zn", "8i", 0.0672, 0.7452, 0]], "relaxed_in": "r²SCAN", "starting_structure": "a calculated one from the Alexandria database"}, "ground_state": {"method": "r²SCAN", "program": "dft", "energy_above_hull_meV_per_atom": 14, "magnetic_order": "none"}, "notes_on_the_results": {"notes": ["The free electrons' plasma energy is 2.54 eV (2.3 across c and 3.0 along c). The plasmon is given for light polarised along c, where the crystal conducts best. With the transitions between bands, the lowest plasmon lies at 18.30 eV, where that polarisation's ε₁ rises through zero and ε₂, with the free electrons' part, is 0.68.", "For light polarised along c, the ε₂ of the transitions between bands is already over 1 at 0.3 eV, the lowest energy that is looked at, so no onset is given. A clear window, in which it stays under 1 just above the plasmon, is looked for only where the plasmon lies under 5 eV.", "The absorption of a small sphere of it in water has no strong, clear peak between 0.5 and 5 eV, but rises to 51 μm² per μm³ by 5 eV. The sphere's plasmon needs ε₁ near −3.5 and a small ε₂."]}, "run_times": {"this_property": ["r²SCAN single point with independent-particle optics (30 atoms, 160 k-points, 80-point k-mesh for the optics, 439 bands, k·p interpolation between the k-points): 2.6 min on 16 vCPUs (Intel Xeon)."]}}